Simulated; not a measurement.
{"material": "amorphous Ta₃₅La₃₄Hf₃₁ oxide", "nominal_atomic_percent": {"Hf": 10.32, "La": 11.31, "O": 66.72, "Ta": 11.65}, "how_its_cells_were_made": "The learned potential PET-MAD-S 1.6 cooled 6 melts of about 99 atoms (starting temperature 4400 to 4500 K) at 96 to 99 K/ps, with its pressure corrected to DFT's, to 45% of their starting temperature, and then to 300 K in a few ps. VASP, in r²SCAN+rVV10 without spin, then relaxed each glass's atoms and volume at 0 K. Springs kept the hot anions from pairing. So fast a quench leaves more disorder than a real glass has, and the composition may really crystallise or unmix.", "cell": "Number 4 of 6. One cell's values scatter about the glass's.", "atoms_in_the_cell": {"Hf": 10, "La": 12, "O": 68, "Ta": 12}, "structure": {"method": "A learned potential's quench, last relaxed in r²SCAN+rVV10 by our DFT code.", "cubic_cell_side_angstrom": 11.481, "positions_angstrom": {"Hf": [[1.41, 5.52, 2.66], [4.72, 9.82, 6.14], [7.29, 9.95, 0.66], [4.62, 10.59, 9.85], [2.41, 1.9, 10.4], [3.52, 7.79, 8.55], [6.84, 6.46, 5.4], [1.88, 7.3, 5.87], [2.53, 10.66, 3.81], [2.54, 4.79, 8.95]], "La": [[7.36, 8.53, 8.24], [5.77, 4.38, 7.88], [10.62, 6.76, 8.14], [6.1, 2.82, 4.27], [7.92, 10.07, 4.47], [3.0, 1.88, 6.29], [4.23, 5.81, 0.15], [9.43, 4.25, 2.11], [2.1, 8.96, 0.35], [5.97, 2.41, 11.28], [0.45, 0.6, 1.59], [10.6, 1.14, 7.15]], "O": [[8.33, 6.27, 9.16], [11.47, 10.19, 0.2], [5.46, 10.27, 0.11], [2.23, 1.2, 3.5], [11.24, 10.99, 8.97], [7.47, 2.91, 2.2], [10.04, 2.71, 8.7], [8.67, 7.28, 6.24], [2.4, 10.99, 10.24], [7.39, 0.82, 3.9], [4.33, 1.13, 10.21], [1.24, 3.5, 9.68], [3.49, 3.84, 7.54], [6.22, 8.48, 5.1], [7.27, 0.64, 0.62], [8.4, 6.13, 3.94], [5.48, 1.97, 6.59], [1.77, 1.29, 8.39], [5.1, 9.05, 8.24], [6.66, 2.48, 8.99], [0.64, 2.75, 6.14], [8.58, 10.64, 2.2], [6.21, 6.67, 7.28], [0.15, 1.66, 10.95], [0.89, 10.86, 6.53], [1.06, 3.6, 3.4], [0.93, 7.13, 1.51], [1.84, 6.33, 7.72], [9.83, 3.19, 4.49], [2.06, 5.99, 4.48], [7.21, 7.97, 11.07], [9.24, 3.56, 11.34], [3.55, 10.88, 7.73], [4.0, 7.59, 1.72], [6.44, 11.14, 9.09], [9.67, 8.8, 8.56], [9.49, 6.3, 0.58], [0.33, 10.87, 3.76], [3.81, 8.6, 10.34], [6.66, 4.51, 5.74], [1.92, 6.18, 10.67], [2.45, 10.5, 1.89], [3.82, 11.38, 5.24], [6.48, 10.73, 6.47], [3.6, 8.05, 6.46], [8.32, 1.23, 7.03], [4.22, 6.01, 9.2], [1.69, 8.98, 4.72], [6.68, 8.82, 2.33], [10.93, 5.22, 9.89], [10.98, 5.67, 3.57], [4.15, 9.32, 4.0], [3.8, 3.15, 4.39], [10.06, 8.6, 4.07], [3.69, 3.69, 10.45], [9.78, 10.65, 5.81], [0.17, 4.66, 1.03], [1.74, 8.87, 8.54], [10.75, 5.44, 6.06], [5.54, 6.31, 3.78], [4.8, 2.35, 2.06], [9.95, 1.78, 2.1], [8.76, 10.15, 10.75], [3.04, 4.62, 1.91], [11.18, 7.9, 10.47], [6.54, 5.09, 11.35], [2.31, 1.99, 0.94], [11.39, 7.92, 6.1]], "Ta": [[11.33, 9.78, 5.2], [5.17, 8.02, 3.11], [10.76, 3.21, 10.28], [11.38, 3.95, 4.93], [10.44, 9.73, 10.15], [8.22, 1.1, 2.21], [1.73, 10.81, 8.4], [9.9, 6.84, 4.79], [3.09, 2.73, 2.64], [7.96, 6.28, 10.96], [0.13, 6.23, 11.41], [6.68, 1.0, 7.71]]}}, "density": {"method": "The volume that VASP's r²SCAN+rVV10 gave after the learned potential's quench.", "known_error": "It was 4% from the measured density (root mean square) in 45 oxide glasses and dense films.", "g_per_cm3": 7.36}, "thermal_conductivity": {"method": "Calculated by the harmonic theory of Allen and Feldman, in r²SCAN+rVV10 without spin, by our plane-wave PAW DFT code. That relaxed the cell's atoms again at its volume, to 0.003 eV/Å, and found its force constants by perturbation theory, at 500 eV and Γ. They were interpolated to 4×4×4 wavevectors, with the long-ranged forces of the Born charges. A mode's diffusivity sums its couplings to the others by the heat flux, and we gave that sum's delta function a Gaussian's standard deviation of 0.98 meV, which is four spacings of the lower half of the modes. The modes have Bose–Einstein statistics, and the structure is frozen at every temperature. Anharmonicity, the long free paths of sound waves, any electrons' heat and a film's interfaces are left out.", "known_error": "It usually reads low, and it failed its check on films. For about 55 bulk oxide glasses at room temperature, it gave a median 0.8 of the measured value, and 0.65 to 1.1 for eight in ten. About a quarter of those were measured as diffusivities, which we multiplied by our own heat capacities. For 19 oxide and nitride films the median was 0.8 too, but that range was 0.5 to 1.6, and it predicted the changes between one laboratory's films no better than assuming none. In–Zn and In–Ga–Zn oxides read 0.45 to 0.75, and no oxide of Hf or Zr could be checked. Other temperatures are nearly unchecked, and the cold values can be much lower still, as Si₃N₄'s was at 100 K.", "at_300_k_w_per_m_k": 0.636, "along_x_y_and_z_at_300_k_w_per_m_k": [0.624, 0.673, 0.61], "by_temperature_w_per_m_k": {"100 K": 0.35, "150 K": 0.457, "200 K": 0.536, "250 K": 0.594, "300 K": 0.636, "400 K": 0.689, "500 K": 0.72, "600 K": 0.738}}, "dielectric_response": {"method": "Perturbation theory in r²SCAN+rVV10 by our DFT code, on a shifted 2×2×2 mesh, with the ions' part from the harmonic modes at Γ. One soft mode can dominate that part in a cell.", "known_error": "These weren't themselves checked against measurements. In 356 oxide cells both constants were a median 2% above those of a method in VASP, whose static constant erred by about 25% against measured oxides. That one was 1.6 to 1.8 times too high for five of nine films with much La or Zr, and only 0.4 to 0.6 of the four highest measured constants, those of Nb₂O₅, SrTa₂O₆, LaLuO₃ and a bismuth borate.", "electronic_dielectric_constant": 3.99, "static_dielectric_constant": 18.9, "mean_born_charges_e": {"Hf": 4.83, "La": 4.33, "O": -2.41, "Ta": 5.3}}, "run_times": ["r²SCAN+rVV10 relaxation, perturbation theory with a field and Allen–Feldman sums in our DFT code (102 atoms): 921 s on 16 vCPUs (AMD EPYC)."]}